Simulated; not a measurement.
{"material": "Pnma GeSe(100) on R-3m Ba₂NF(10-11)", "family": "junctions of semiconductors and insulators", "design": {"substrate": "Ba2NF", "film": "GeSe", "fit": 1}, "method": "One abrupt interface between two stoichiometric slabs in vacuum, at 0 K, with the film strained to the substrate. Indices are on the axes of each space group's standard setting. Each crystal was relaxed beforehand in r²SCAN+rVV10 in VASP. The learned potential PET-MAD ranked its faces and endings, and with D3 chose the arrangement, and but for magnetic metals and some other magnets set the film's thinning and inner displacements and each slab's far face, which DFT holds as they are. r²SCAN+rVV10 in our DFT code (PAW, 480 eV, dipole correction) relaxed up to 6 Å on each side of the interface, and the same atoms of each slab alone, for up to three pairs of endings. The values are those of the pair with the highest work of separation less the cost of its two cuts, which is the potential's less what the bare slabs gain in DFT. Band edges are those of the unstrained bulk crystals in HSE06, plus any spin–orbit shift from r²SCAN in VASP, lined up by the atoms' potentials in each slab's middle, and followed to the interface along any field there.", "check_against_measurements": {"summary": "The valence offsets were compared with published measurements on 103 pairs, whatever face was measured, and the conduction offsets on 40, many of them derived from measured gaps. They were 0.91 and 0.93 eV off (root mean square). Half of the valence offsets were within 0.38 eV, but 19 missed by over 1 eV, and the worst by 3.9 eV. Sorted afterwards, those with a face that is said to be made neutral by a partly filled plane, or with a warning of a field, did no better than predicting no change, and those with a gap of over 6 eV were about 1.2 eV off. The work and the dipole are unchecked. About a fifth of the library was added after this comparison: most of its magnets, ordered alloys and semimetals, every crystal of over 24 atoms, and those with Pr, Nd or a noble gas.", "properties": {"valence offset": {"bar": "missed, with a mean error in a change of 0.92 eV, against a bar of 0.35 and 1.76 for predicting no change", "least_change_taken_as_resolved": "0.95 eV"}, "conduction offset": {"bar": "missed, with a mean error in a change of 0.70 eV, against a bar of 0.35 and 1.42 for predicting no change", "least_change_taken_as_resolved": "0.95 eV"}}}, "known_limit": "Our DFT code often warns that a k-mesh, which is shifted off Γ, lacks the crystal's symmetry. For 107 bulk crystals with that warning, the HSE06 gaps were within 0.1 eV of VASP's. Its effect on the slabs is untested.", "warnings": ["Nothing tests how far the two crystals would react in time, or whether this interface could be grown. Other faces, endings or oxygen contents can give very different values."], "caution": "Some of these results are doubtful; see the notes after them.", "substrate": {"formula": "Ba2NF", "space_group": "R-3m", "lattice_lengths_A": [3.977, 3.977, 19.709], "face": "(10-11)", "cells_in_the_ending": 2, "outer_planes_before_relaxing": "F, Ba₂ at 0.8 Å, N₂ at 1.7 Å, Ba₂ at 2.6 Å", "on_the_relaxed_bare_face": "each element's outermost atom lies at a depth of 0.0 Å for F, 0.4 Å for Ba and 1.4 Å for N", "hse06_gap_eV": 1.84, "r2scan_rvv10_gap_without_spin_orbit_coupling_eV": 1.1, "spin_orbit_coupling_included": true, "bare_ionisation_energy_eV": 2.62, "bare_electron_affinity_eV": 0.78}, "film": {"formula": "GeSe", "space_group": "Pnma", "lattice_lengths_A": [10.904, 3.785, 4.571], "face": "(100)", "cells_in_the_ending": 1, "outer_planes_before_relaxing": "GeSe, GeSe at 2.6 Å", "on_the_relaxed_bare_face": "each element's outermost atom lies at a depth of 0.0 Å for Ge and 0.2 Å for Se", "note": "The lattice lengths are the unstrained crystal's, and the bare levels the strained film's.", "hse06_gap_eV": 1.33, "r2scan_rvv10_gap_without_spin_orbit_coupling_eV": 1.04, "spin_orbit_coupling_included": true, "bare_ionisation_energy_eV": 4.99, "bare_electron_affinity_eV": 3.66}, "fit": "6 cells of GeSe(100) on 4 of Ba₂NF(10-11), with [02-1] along [2-31-1], in 106.1 Å² and 232 atoms; the film is strained by +1.6% and +0.6% in the plane and −0.5% along its normal", "values": {"valence_offset_eV": -0.6, "conduction_offset_eV": -1.11, "work_of_separation_J_per_m2": 0.45, "shortest_distance_across_A": 3.1, "interface_dipole_eV": 1.77, "alignment": "staggered (type II), with the lower conduction edge in GeSe and the higher valence edge in Ba₂NF"}, "standard_errors": {"valence_offset_eV": 0.2, "conduction_offset_eV": 0.2, "interface_dipole_eV": 0.2}, "definitions": {"valence_offset_eV": "The film's valence edge less the substrate's.", "conduction_offset_eV": "The film's conduction edge less the substrate's.", "work_of_separation_J_per_m2": "The energy to part the interface into two relaxed slabs, with the film still strained.", "shortest_distance_across_A": "The shortest distance between an atom of the substrate and one of the film.", "interface_dipole_eV": "How far joining raises the film's levels against the substrate's, from where a common vacuum level puts them.", "standard_errors": "Rough allowances for tied endings, a field in a slab, charge in r²SCAN's bands or a semimetal's gap on the k-mesh. They aren't statistical, and leave out the method's own error."}, "search": ["the learned potential PET-MAD, with D3's dispersion, relaxed 32 placings, and has a work of separation of 0.59 J/m² for this one", "Ba₂NF(10-11) is made neutral by a partly filled outer plane, and ends, before relaxing and in 2 cells of its face, in F, Ba₂ at 0.8 Å, N₂ at 1.7 Å, Ba₂ at 2.6 Å", "GeSe ends, before relaxing and in one cell of its face, in GeSe, GeSe at 2.6 Å"], "other_endings": [], "bonding": "shortest distance across 3.10 Å (Ge–F, the film's atom first); contacts within 1.17 times their covalent radii and 0.7 Å of both atoms' shortest: Se–Ba 3.8 per nm² at 3.30–3.75 Å, Ge–Ba 6.6 per nm² at 3.58–3.84 Å", "structure": {"cell_A": [[-5.965, -6.669, 0.0], [9.942, -6.669, 0.0], [0.0, 0.0, 64.0]], "symbols": "F Ba Ba N N Ba Ba F F Ba Ba N N Ba Ba F F Ba Ba N N Ba Ba F F Ba Ba N N Ba Ba F F Ba Ba N N Ba Ba F F Ba Ba N N Ba Ba F F Ba Ba N N Ba Ba F F Ba Ba N N Ba Ba F F Ba Ba N N Ba Ba F F Ba Ba N N Ba Ba F F Ba Ba N N Ba Ba F F Ba Ba N N Ba Ba F F Ba Ba N N Ba Ba F F Ba Ba N N Ba Ba F Ge Se Se Ge Ge Se Se Ge Ge Se Se Ge Ge Se Se Ge Ge Se Se Ge Ge Se Se Ge Ge Se Se Ge Ge Se Se Ge Ge Se Se Ge Ge Se Se Ge Ge Se Se Ge Ge Se Se Ge Ge Se Se Ge Ge Se Se Ge Ge Se Se Ge Ge Se Se Ge Ge Se Se Ge Ge Se Se Ge Ge Se Se Ge Ge Se Se Ge Ge Se Se Ge Ge Se Se Ge Ge Se Se Ge Ge Se Se Ge Ge Se Se Ge Ge Se Se Ge Ge Se Se Ge Ge Se Se Ge Ge Se Se Ge Ge Se Se Ge", "substrate_atoms": 112, "positions_from_the_learned_potential_A": [[7.97, -6.8, 6.95], [3.89, -11.68, 7.35], [-1.88, -5.05, 7.32], [5.96, -10.33, 8.43], [-0.02, -3.72, 8.31], [7.93, -8.54, 8.91], [4.0, -8.57, 9.12], [4.0, -13.18, 9.72], [-2.0, -6.55, 9.69], [-3.96, -4.63, 10.74], [-0.03, -4.61, 10.78], [-1.96, -2.91, 11.72], [3.97, -9.57, 11.55], [-0.0, -1.29, 12.48], [5.97, -7.96, 12.48], [-3.98, -6.0, 13.31], [-0.0, -6.0, 13.31], [-1.99, -4.05, 14.13], [3.98, -10.72, 14.13], [-0.0, -2.37, 15.0], [5.97, -9.04, 15.0], [3.98, -7.36, 15.88], [7.95, -7.36, 15.88], [-1.99, -5.41, 16.7], [3.98, -12.08, 16.7], [0.0, -3.46, 17.52], [5.97, -10.12, 17.52], [3.98, -8.45, 18.4], [7.95, -8.45, 18.4], [5.97, -6.77, 19.27], [-0.0, -0.1, 19.27], [-0.0, -4.82, 20.09], [-3.98, -4.82, 20.09], [3.98, -9.53, 20.92], [-1.99, -2.86, 20.92], [5.97, -7.85, 21.79], [-0.0, -1.19, 21.79], [-0.0, -6.18, 22.66], [-3.98, -6.18, 22.66], [3.98, -10.89, 23.48], [-1.99, -4.22, 23.48], [5.97, -8.94, 24.31], [0.0, -2.27, 24.31], [7.97, -7.29, 25.14], [3.95, -7.29, 25.02], [3.99, -12.27, 26.08], [-2.02, -5.58, 26.1], [6.0, -10.29, 26.72], [-0.04, -3.67, 26.81], [7.91, -8.4, 27.74], [4.05, -8.38, 27.93], [2.03, -6.67, 28.47], [6.0, -6.52, 28.37], [-4.06, -5.71, 29.73], [0.07, -5.44, 29.66], [4.34, -10.36, 29.52], [0.01, -6.8, 6.95], [1.9, -5.02, 7.35], [6.07, -5.05, 7.32], [3.97, -3.66, 8.43], [1.97, -10.39, 8.31], [-0.02, -8.54, 8.91], [2.01, -1.9, 9.12], [2.01, -6.52, 9.72], [5.95, -6.55, 9.69], [4.0, -4.63, 10.74], [1.96, -11.28, 10.78], [0.03, -9.58, 11.72], [1.98, -2.9, 11.55], [1.99, -7.96, 12.48], [-1.99, -7.96, 12.48], [3.98, -6.0, 13.31], [7.95, -6.0, 13.31], [5.97, -4.05, 14.13], [1.99, -4.05, 14.13], [1.99, -9.04, 15.0], [-1.99, -9.04, 15.0], [-3.98, -7.36, 15.88], [-0.0, -7.36, 15.88], [5.97, -5.41, 16.7], [1.99, -5.41, 16.7], [1.99, -10.12, 17.52], [3.98, -3.46, 17.52], [1.99, -1.78, 18.4], [-0.0, -8.45, 18.4], [-1.99, -6.77, 19.27], [1.99, -6.77, 19.27], [1.99, -11.49, 20.09], [3.98, -4.82, 20.09], [1.99, -2.86, 20.92], [0.0, -9.53, 20.92], [-1.99, -7.85, 21.79], [1.99, -7.85, 21.79], [7.95, -6.18, 22.66], [3.98, -6.18, 22.66], [1.99, -4.22, 23.48], [5.97, -4.22, 23.48], [-1.99, -8.94, 24.31], [1.99, -8.94, 24.31], [0.02, -7.35, 25.18], [-3.97, -7.34, 25.02], [1.99, -5.64, 26.1], [5.95, -5.61, 26.05], [4.01, -3.7, 27.04], [2.0, -10.35, 27.02], [-0.02, -8.39, 27.69], [1.95, -1.79, 27.69], [-0.06, -0.09, 28.36], [-1.96, -6.63, 28.36], [3.86, -5.18, 29.51], [2.12, -11.9, 29.43], [1.82, -3.54, 29.53], [4.61, -7.69, 57.05], [3.28, -9.88, 56.82], [4.44, -7.12, 54.59], [2.13, -6.04, 54.36], [4.97, -8.86, 51.58], [2.66, -7.8, 51.29], [3.82, -5.02, 49.09], [2.49, -7.18, 48.8], [4.62, -7.72, 46.15], [3.28, -9.89, 45.86], [4.44, -7.11, 43.67], [2.13, -6.06, 43.38], [4.97, -8.86, 40.73], [2.66, -7.8, 40.44], [3.82, -5.02, 38.24], [2.49, -7.18, 37.95], [4.6, -7.64, 35.25], [3.24, -9.81, 35.04], [4.43, -7.11, 32.67], [2.12, -6.07, 32.52], [0.96, -8.8, 57.05], [5.6, -4.33, 56.82], [0.8, -8.23, 54.59], [-1.52, -7.15, 54.36], [1.32, -9.97, 51.58], [-0.99, -8.91, 51.29], [0.17, -6.13, 49.09], [-1.16, -8.29, 48.8], [0.97, -8.84, 46.15], [5.6, -4.34, 45.86], [0.8, -8.23, 43.67], [-1.52, -7.17, 43.38], [1.32, -9.97, 40.73], [-0.99, -8.91, 40.44], [0.17, -6.13, 38.24], [-1.16, -8.29, 37.95], [0.91, -8.77, 35.21], [5.59, -4.32, 34.94], [0.76, -8.21, 32.64], [-1.56, -7.15, 32.49], [8.25, -6.58, 57.05], [6.93, -8.77, 56.82], [8.09, -6.01, 54.59], [5.77, -4.93, 54.36], [8.61, -7.74, 51.58], [6.3, -6.69, 51.29], [1.5, -10.57, 49.09], [6.13, -6.07, 48.8], [8.26, -6.61, 46.15], [6.93, -8.78, 45.86], [8.09, -6.0, 43.67], [5.77, -4.95, 43.38], [8.61, -7.74, 40.73], [6.3, -6.69, 40.44], [1.5, -10.57, 38.24], [6.13, -6.07, 37.95], [8.3, -6.6, 35.32], [6.94, -8.72, 34.98], [8.11, -5.92, 32.79], [5.8, -4.92, 32.54], [-0.36, -4.36, 57.05], [-1.69, -6.55, 56.82], [-0.53, -3.78, 54.59], [7.1, -9.38, 54.36], [-0.01, -5.52, 51.58], [-2.32, -4.46, 51.29], [-1.15, -1.68, 49.09], [-2.49, -3.85, 48.8], [-0.35, -4.39, 46.15], [-1.69, -6.56, 45.86], [-0.53, -3.78, 43.67], [7.1, -9.4, 43.38], [-0.01, -5.52, 40.73], [-2.32, -4.46, 40.44], [-1.15, -1.68, 38.24], [-2.49, -3.85, 37.95], [-0.36, -4.36, 35.2], [-1.68, -6.55, 34.92], [-0.56, -3.66, 32.68], [7.06, -9.19, 32.53], [-4.01, -5.47, 57.05], [0.63, -0.99, 56.82], [-4.17, -4.9, 54.59], [3.45, -10.49, 54.36], [-3.65, -6.63, 51.58], [3.98, -12.24, 51.29], [5.14, -9.46, 49.09], [3.81, -11.63, 48.8], [-4.0, -5.5, 46.15], [0.63, -1.0, 45.86], [-4.18, -4.89, 43.67], [3.45, -10.51, 43.38], [-3.65, -6.63, 40.73], [3.98, -12.24, 40.44], [5.14, -9.46, 38.24], [3.81, -11.63, 37.95], [-3.98, -5.51, 35.36], [0.67, -1.0, 34.93], [5.73, -11.35, 32.88], [3.42, -10.3, 32.6], [3.28, -3.25, 57.05], [1.96, -5.44, 56.82], [3.12, -2.67, 54.59], [0.8, -1.6, 54.36], [3.64, -4.41, 51.58], [1.33, -3.35, 51.29], [-3.47, -7.24, 49.09], [1.16, -2.74, 48.8], [3.29, -3.28, 46.15], [1.96, -5.45, 45.86], [3.12, -2.67, 43.67], [0.8, -1.61, 43.38], [3.64, -4.41, 40.73], [1.33, -3.35, 40.44], [-3.47, -7.24, 38.24], [1.16, -2.74, 37.95], [3.27, -3.25, 35.19], [1.95, -5.45, 34.93], [3.13, -2.66, 32.66], [0.83, -1.54, 32.47]], "relaxed_positions_A": [[7.97, -6.8, 6.95], [3.89, -11.68, 7.35], [-1.88, -5.05, 7.32], [5.96, -10.33, 8.43], [-0.02, -3.72, 8.31], [7.93, -8.54, 8.91], [4.0, -8.57, 9.12], [4.0, -13.18, 9.72], [-2.0, -6.55, 9.69], [-3.96, -4.63, 10.74], [-0.03, -4.61, 10.78], [-1.96, -2.91, 11.72], [3.97, -9.57, 11.55], [0.0, -1.29, 12.48], [5.97, -7.96, 12.48], [-3.98, -6.0, 13.31], [0.0, -6.0, 13.31], [-1.99, -4.05, 14.13], [3.98, -10.72, 14.13], [0.0, -2.37, 15.0], [5.97, -9.04, 15.0], [3.98, -7.36, 15.88], [7.95, -7.36, 15.88], [-1.99, -5.41, 16.7], [3.98, -12.08, 16.7], [0.0, -3.46, 17.52], [5.97, -10.12, 17.52], [3.98, -8.45, 18.4], [7.95, -8.45, 18.4], [5.97, -6.77, 19.27], [0.0, -0.1, 19.27], [0.0, -4.82, 20.09], [-3.98, -4.82, 20.09], [3.98, -9.53, 20.92], [-1.99, -2.86, 20.92], [5.97, -7.85, 21.79], [0.0, -1.19, 21.79], [0.0, -6.18, 22.66], [-3.98, -6.18, 22.66], [3.98, -10.89, 23.48], [-1.99, -4.22, 23.48], [5.97, -8.94, 24.31], [0.0, -2.27, 24.31], [7.96, -7.3, 25.19], [3.95, -7.28, 25.09], [4.01, -12.24, 26.06], [-2.01, -5.55, 26.08], [5.98, -10.27, 26.75], [-0.05, -3.67, 26.9], [7.91, -8.38, 27.73], [4.05, -8.38, 27.91], [2.0, -6.62, 28.45], [5.99, -6.47, 28.37], [-4.07, -5.68, 29.71], [0.05, -5.31, 29.58], [4.3, -10.33, 29.57], [0.01, -6.8, 6.95], [1.9, -5.02, 7.35], [6.07, -5.05, 7.32], [3.97, -3.66, 8.43], [1.97, -10.39, 8.31], [-0.02, -8.54, 8.91], [2.01, -1.9, 9.12], [2.01, -6.52, 9.72], [5.95, -6.55, 9.69], [4.0, -4.63, 10.74], [1.96, -11.28, 10.78], [0.03, -9.58, 11.72], [1.98, -2.9, 11.55], [1.99, -7.96, 12.48], [-1.99, -7.96, 12.48], [3.98, -6.0, 13.31], [7.95, -6.0, 13.31], [5.97, -4.05, 14.13], [1.99, -4.05, 14.13], [1.99, -9.04, 15.0], [-1.99, -9.04, 15.0], [-3.98, -7.36, 15.88], [0.0, -7.36, 15.88], [5.97, -5.41, 16.7], [1.99, -5.41, 16.7], [1.99, -10.12, 17.52], [3.98, -3.46, 17.52], [1.99, -1.78, 18.4], [0.0, -8.45, 18.4], [-1.99, -6.77, 19.27], [1.99, -6.77, 19.27], [1.99, -11.49, 20.09], [3.98, -4.82, 20.09], [1.99, -2.86, 20.92], [0.0, -9.53, 20.92], [-1.99, -7.85, 21.79], [1.99, -7.85, 21.79], [7.95, -6.18, 22.66], [3.98, -6.18, 22.66], [1.99, -4.22, 23.48], [5.97, -4.22, 23.48], [-1.99, -8.94, 24.31], [1.99, -8.94, 24.31], [0.02, -7.34, 25.22], [-3.98, -7.32, 25.07], [2.0, -5.61, 26.06], [5.96, -5.55, 26.03], [3.98, -3.69, 27.02], [2.02, -10.34, 27.02], [-0.01, -8.38, 27.72], [1.96, -1.79, 27.69], [-0.06, -0.05, 28.36], [-1.97, -6.63, 28.36], [3.87, -5.14, 29.49], [2.1, -11.88, 29.42], [1.86, -3.48, 29.61], [4.61, -7.7, 56.95], [3.29, -9.89, 56.73], [4.45, -7.13, 54.49], [2.13, -6.05, 54.26], [4.97, -8.86, 51.48], [2.66, -7.81, 51.19], [3.82, -5.03, 48.99], [2.49, -7.19, 48.7], [4.62, -7.73, 46.05], [3.29, -9.9, 45.76], [4.45, -7.12, 43.57], [2.13, -6.07, 43.28], [4.97, -8.86, 40.63], [2.66, -7.81, 40.34], [3.82, -5.03, 38.14], [2.49, -7.19, 37.85], [4.6, -7.62, 35.18], [3.24, -9.8, 35.01], [4.44, -7.11, 32.62], [2.1, -6.06, 32.46], [0.97, -8.81, 56.95], [5.61, -4.34, 56.73], [0.81, -8.24, 54.49], [-1.51, -7.16, 54.26], [1.33, -9.98, 51.48], [-0.98, -8.92, 51.19], [0.18, -6.14, 48.99], [-1.15, -8.3, 48.7], [0.98, -8.84, 46.05], [5.61, -4.35, 45.76], [0.8, -8.24, 43.57], [-1.51, -7.18, 43.28], [1.33, -9.98, 40.63], [-0.98, -8.92, 40.34], [0.18, -6.14, 38.14], [-1.15, -8.3, 37.85], [0.91, -8.74, 35.15], [5.61, -4.32, 34.93], [0.76, -8.23, 32.59], [-1.57, -7.15, 32.41], [8.26, -6.59, 56.95], [6.93, -8.78, 56.73], [8.1, -6.02, 54.49], [5.78, -4.94, 54.26], [8.62, -7.75, 51.48], [6.31, -6.7, 51.19], [1.5, -10.58, 48.99], [6.14, -6.08, 48.7], [8.27, -6.62, 46.05], [6.93, -8.79, 45.76], [8.09, -6.01, 43.57], [5.78, -4.96, 43.28], [8.62, -7.75, 40.63], [6.31, -6.7, 40.34], [1.5, -10.58, 38.14], [6.14, -6.08, 37.85], [8.32, -6.57, 35.26], [6.93, -8.71, 34.95], [8.13, -5.92, 32.76], [5.82, -4.91, 32.5], [-0.36, -4.37, 56.95], [-1.68, -6.56, 56.73], [-0.52, -3.79, 54.49], [7.1, -9.39, 54.26], [0.0, -5.53, 51.48], [-2.31, -4.47, 51.19], [-1.15, -1.69, 48.99], [-2.48, -3.86, 48.7], [-0.35, -4.4, 46.05], [-1.68, -6.57, 45.76], [-0.52, -3.79, 43.57], [7.1, -9.4, 43.28], [0.0, -5.53, 40.63], [-2.31, -4.47, 40.34], [-1.15, -1.69, 38.14], [-2.48, -3.86, 37.85], [-0.36, -4.35, 35.16], [-1.68, -6.54, 34.89], [-0.54, -3.66, 32.64], [7.07, -9.19, 32.48], [-4.0, -5.48, 56.95], [0.64, -1.0, 56.73], [-4.17, -4.9, 54.49], [3.46, -10.5, 54.26], [-3.64, -6.64, 51.48], [3.99, -12.25, 51.19], [5.15, -9.47, 48.99], [3.82, -11.64, 48.7], [-3.99, -5.51, 46.05], [0.64, -1.01, 45.76], [-4.17, -4.9, 43.57], [3.46, -10.52, 43.28], [-3.64, -6.64, 40.63], [3.99, -12.25, 40.34], [5.15, -9.47, 38.14], [3.82, -11.64, 37.85], [-3.98, -5.49, 35.31], [0.68, -1.0, 34.89], [5.74, -11.35, 32.85], [3.44, -10.28, 32.55], [3.29, -3.26, 56.95], [1.96, -5.45, 56.73], [3.13, -2.68, 54.49], [0.81, -1.61, 54.26], [3.65, -4.42, 51.48], [1.34, -3.36, 51.19], [-3.47, -7.25, 48.99], [1.17, -2.75, 48.7], [3.3, -3.29, 46.05], [1.96, -5.46, 45.76], [3.12, -2.68, 43.57], [0.81, -1.62, 43.28], [3.65, -4.42, 40.63], [1.34, -3.36, 40.34], [-3.47, -7.25, 38.14], [1.17, -2.75, 37.85], [3.28, -3.23, 35.13], [1.95, -5.45, 34.9], [3.15, -2.68, 32.61], [0.85, -1.53, 32.4]], "largest_force_eV_per_A": 0.026}, "notes_on_the_results": {"warnings": ["Ba₂NF's bare levels, and so the dipole, are those of its partly filled plane, and may be far from a real surface's. So may the line-up, where the crystals hardly bond.", "In r²SCAN's narrower gaps the two crystals' bands overlap, so charge that passes between them may make the offsets too small.", "The calculated cell of GeSe differs in shape from its measured one by over 5%, so the fit and the strains may not be the real crystal's."]}, "run_times": ["structure search with the learned potential PET-MAD and D3 (232 atoms): 535 s on 16 vCPUs (AMD EPYC).", "r²SCAN+rVV10 potentials and edges of a bulk crystal in our DFT code, 2 runs (4 to 8 atoms): 5 to 7 s each on 16 vCPUs (AMD EPYC).", "HSE06 band edges of a bulk crystal in our DFT code, 2 runs (4 to 8 atoms): 5 to 10 s each on 16 vCPUs (AMD EPYC).", "r²SCAN+rVV10 relaxation of a slab in our DFT code, 3 runs (112 to 232 atoms): 145 to 1,803 s each on 16 vCPUs (AMD EPYC).", "r²SCAN+rVV10 single point of a slab in our DFT code (232 atoms): 732 s on 60 vCPUs (Intel Xeon).", "r²SCAN+rVV10 single point of a slab in our DFT code, 2 runs (112 to 120 atoms): 112 to 230 s each on 16 vCPUs (AMD EPYC, Intel Xeon)."]}